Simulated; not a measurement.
{"formula": "BaSr3Au3", "space_group": "Cmcm", "property": "electric field gradients and quadrupole couplings", "method": {"name": "r²SCAN", "program": "dft", "known_error": "These runs use's own PAW data, which differ from the ground state's."}, "notes": ["The gradients are for atoms at rest. Vzz is the tensor's principal value of largest size. A coupling is the size of eQVzz/h, for the isotope's tabulated quadrupole moment Q (Stone, IAEA, INDC(NDS)-0833, 2021). A site's number counts its element's sites in the structure's order.", "Spin–orbit coupling is left out, which can move the gradients at and beside Au. In our tests it moved some heavy elements' by next to nothing, and Bi's in Bi₂Se₃ by over half."], "caution": "Some of these results are doubtful; see the notes after them.", "structure": {"cell": {"a": 12.882, "b": 12.805, "c": 6.353}, "sites": [["Ba", "4c", 0, 0.1289, 0.25], ["Sr", "4c", 0, 0.618, 0.25], ["Sr", "8g", 0.2437, 0.3705, 0.25], ["Au", "4c", 0, 0.376, 0.25], ["Au", "8g", 0.2488, 0.6197, 0.25]], "relaxed_in": "r²SCAN", "starting_structure": "a calculated one from the Alexandria database"}, "values": {"sites": {"Ba": {"Vzz_1e21_V_per_m2": -6.68, "asymmetry": 0.63, "isotope": "137Ba", "quadrupole_coupling_size_MHz": 38.1, "highest_NQR_line_MHz": 20.3}, "Sr1": {"Vzz_1e21_V_per_m2": 2.62, "asymmetry": 0.47, "isotope": "87Sr", "quadrupole_coupling_size_MHz": 19.3, "highest_NQR_line_MHz": 3.16}, "Sr2": {"Vzz_1e21_V_per_m2": 2.44, "asymmetry": 0.17, "isotope": "87Sr", "quadrupole_coupling_size_MHz": 18.0, "highest_NQR_line_MHz": 2.99}, "Au1": {"Vzz_1e21_V_per_m2": 10.9, "asymmetry": 0.05, "Vzz_axis": "along b (along its bonds to Ba and Sr)", "isotope": "197Au", "quadrupole_coupling_size_MHz": 144, "highest_NQR_line_MHz": 71.8}, "Au2": {"Vzz_1e21_V_per_m2": 5.66, "asymmetry": 0.08, "Vzz_axis": "along its bonds to Ba and Sr", "isotope": "197Au", "quadrupole_coupling_size_MHz": 74.9, "highest_NQR_line_MHz": 37.5}}}, "ground_state": {"method": "r²SCAN", "program": "dft", "energy_above_hull_meV_per_atom": 74, "magnetic_order": "none"}, "notes_on_the_results": {"notes": ["By Löwdin's projections in the DFT code, Au1's d orbitals hold 9.71 electrons, and dxy + dx²−y² − (dxz + dyz)/2 − dz² is +0.01, with z along the axis of Vzz; Au2's d orbitals hold 9.72 electrons, and dxy + dx²−y² − (dxz + dyz)/2 − dz² is +0.01, with z along the axis of Vzz. These counts move charge from anions to cations, so they compare only between sites with like neighbours, and to about 0.03 electron. A positive imbalance makes Vzz more positive, but uneven p orbitals, which aren't counted, often outweigh it.", "The gradient at Au1 and Au2 is less sure than the known error says. Those of linear gold(I) were 11 to 38% too small, and those of square-planar gold(III) up to 1.9 mm/s off, most of all where the measured one is near zero.", "At Ba, Sr1 and Sr2, a coarser mesh of k-points may change the gradient by up to a quarter, or by 0.04 × 10²¹ V/m² where it is small."]}, "run_times": {"this_property": ["r²SCAN single point with electric field gradients (14 atoms, 350 k-points): 91 s on 4 vCPUs (Intel Xeon).", "r²SCAN single point with electric field gradients on a coarser k-mesh as a check (14 atoms, 160 k-points): 81 s on 4 vCPUs (Intel Xeon).", "r²SCAN single point (14 atoms, 160 k-points): 41 s on 16 vCPUs (Intel Xeon).", "Together these used 22 vCPU-minutes."]}}